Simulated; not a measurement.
{"formula": "SrCaH2Cl2", "space_group": "P4mm", "property": "refractive index and optical absorption", "method": {"name": "r²SCAN by independent particles, moved to HSE06's gap, without excitons, local fields, phonons or spin–orbit coupling", "program": "dft", "known_error": "In our tests on 54 crystals with direct gaps over 1.2 eV, it missed the refractive index measured below the gap by 3% on average, while Abbe numbers were about a quarter too high, and absorption near the edge was often only half the measured."}, "notes": ["The onsets rest on HSE06's gap, which is too narrow in such halides, and leave out excitons, which lower a real edge and so take back part of that error. In our tests on five, that gap lay from 1.5 eV under the measured edge of absorption to 0.3 above it.", "The remaining notes are on the crystal's structure and ground state.", "The gap in r²SCAN is typically 20 to 30% too narrow, by our tests."], "values": {"refractive_index_at_long_wavelengths": 1.84, "electronic_permittivity": 3.4, "refractive_index_at_589_nm": 1.88, "birefringence_at_long_wavelengths": 0.002, "birefringence_at_589_nm": 0.0, "abbe_number": 34, "onset_of_direct_absorption_at_1_per_μm_eV": 5.04, "onset_above_band_gap_eV": 0.04, "onset_of_direct_absorption_at_10_per_μm_eV": 6.02, "direct_absorption_at_589_nm_per_μm": 0, "efficiency_of_an_ideal_solar_cell_0.5_μm_thick_by_direct_absorption_percent": 0.0}, "structure": {"cell": {"a": 3.969, "c": 6.899}, "sites": [["Sr", "1a", 0, 0, 0], ["Ca", "1b", 0.5, 0.5, 0.3968], ["H", "2c", 0.5, 0, 0.2094], ["Cl", "1a", 0, 0, 0.5445], ["Cl", "1b", 0.5, 0.5, 0.8414]], "relaxed_in": "r²SCAN", "starting_structure": "a calculated one from the Open Quantum Materials Database"}, "ground_state": {"method": "r²SCAN", "program": "dft", "energy_above_hull_meV_per_atom": 13, "magnetic_order": "none"}, "notes_on_the_results": {"notes": ["Every transition is moved up by 0.68 eV, which makes the least direct gap 5.00 eV, as in HSE06. That is also its band gap.", "The transition across r²SCAN's least direct gap, at Z, is allowed: its Kane energy 2|p|²/m is 1.28 eV, as a mean over polarisations (0.00 across c and 3.8 along c).", "Some polarisation reaches 1 per μm at 5.00 eV, and at 5.94 eV all of them do, a spread of 0.93 eV. By axis, it is first reached at 5.94 eV across c and 5.00 eV along c.", "Up to 12 eV, the mean ε₂, smoothed by 0.1 eV, has peaks of 5.9 at 6.6 eV, 4.8 at 8.6 eV and 4.4 at 10.1 eV."]}, "run_times": {"this_property": ["HSE06 single point with band energies (6 atoms, 75 k-points, bands at 4 k-points): 8 s on 16 vCPUs (Intel Xeon).", "r²SCAN single point with independent-particle optics (6 atoms, 150 k-points, 75-point k-mesh for the optics, 51 bands, k·p interpolation between the k-points): 25 s on 4 vCPUs (Intel Xeon).", "r²SCAN single point with independent-particle optics (6 atoms, 150 k-points, 1 k-point for the optics, 23 empty bands): 9 s on 4 vCPUs (Intel Xeon).", "Together these used 4.4 vCPU-minutes."]}}